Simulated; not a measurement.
{"formula": "K2AgVS4", "space_group": "Fddd", "property": "each d shell's own U and V, and the gap and moments with them", "method": {"name": "linear response for U and V, starting from the crystal as relaxed in r²SCAN+rVV10", "program": "dft", "settings": {"element": "V"}, "run_in": "PBEsol+U+V", "as_run": ["The DFT code calculated U and V by linear response in PBEsol, without spin and with no atom moved, and repeated that until they were self-consistent."], "by_quantity": ["band gap: PBEsol with its own U and V"], "in_general": "U, the repulsion within a d shell, and V, that with the ligands' p shells, come from their occupations' response to shifted levels, self-consistently in PBEsol, on the ground state's structure and magnetic order. A U belongs to its functional and orbitals, here the 2+ ions'. Gaps missed measured ones by 0.7 eV on average. A 3d oxide's valence top can be falsely O p, as in LiCoO₂. The DFT code calculates the states, their responses and each U and V. Our own scripts take means, gaps and orbitals' shares from its outputs, and the middle of any V that it gives only as a range.", "caveats": ["U and V are calculated, but the orbitals on which they act were chosen here partly for giving gaps nearer to some measured ones, perhaps including this crystal's."]}, "notes": ["The DFT code calculated U and V by linear response in PBEsol, without spin and with no atom moved, and repeated that until they were self-consistent.", "The d shell is full on Ag, which gets no U, since a full shell barely responds."], "values": {"mean_U_by_linear_response_in_eV": 5.36, "mean_V_to_the_ligands_by_linear_response_in_eV": 0.5, "band_gap_by_PBEsol+U+V_in_eV": 1.75, "largest_moment_of_an_atom_by_PBEsol+U+V_in_μB": 0, "d_share_of_the_valence-band_top_by_PBEsol+U+V_in_%": 18}, "structure": {"origin_choice": 2, "cell": {"a": 5.765, "b": 12.811, "c": 21.943}, "sites": [["K", "16g", 0.125, 0.125, 0.443], ["Ag", "8a", 0.125, 0.125, 0.125], ["V", "8b", 0.125, 0.125, 0.625], ["S", "32h", 0.0787, 0.2733, 0.9332]], "relaxed_in": "r²SCAN+rVV10", "starting_structure": "a measured one from the Crystallography Open Database"}, "notes_on_the_results": {"notes": ["U: V 5.36 eV. V: V–S 0.50 eV at 2.17 Å.", "Raising the d levels of one V atom drives electrons out of its shell at 0.805 per eV with the potential held, and at 0.151 once the other electrons have responded. U is roughly the difference of those two rates' reciprocals.", "Occupations of the natural d orbitals, out of 1: V, 3.48 electrons, 0.45, 0.42 × 2, 0.22 × 2 of each spin.", "Band gap: U and V give 1.75 eV, the same U alone gives 1.52 eV, and plain PBEsol gives 1.27 eV.", "Within 0.3 eV of the k-mesh's band edges, the valence band is 79% S p and 17% Ag d, and the conduction band 61% V d and 24% S p. Here d is counted on the 2+ ions' orbitals."]}, "run_times": {"this_calculation": ["PBEsol+U+V self-consistent Hubbard parameters by DFPT with ground states and bands (16 atoms, 5 k-points, 5-point q-mesh): 2.3 min on 16 vCPUs (AMD EPYC)."]}}